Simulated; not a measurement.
{"fragment": "ZrCp", "formula": "ZrC5H5", "abbreviations": {"Cp": "cyclopentadienyl, C5H5"}, "face": "ZrSi₂(021)", "about": "Part of a network of reactions for the thermal atomic layer deposition of ZrSi2 on itself. The slab was cut from the crystal at rev-vdW-DF2's lattice (a = 3.698, b = 14.789, c = 3.674 Å), and is 8.9 Å thick, with its lowest 56% of atoms held and Si outermost. In rev-vdW-DF2 it had the lowest surface energy, by only 2.8%, of 36 endings of 9 low-index faces that aren't polar, each in its smallest cell, at chemical potentials midway between those of the film's equilibria with its two neighbouring solids. In rev-vdW-DF2's tests of this slab with Cl, CO and an adatom, a finer k-mesh than the energies' moved an energy of adsorption by up to 0.02 eV (1.3%), a wider cell (where the site was the same) by 0.03 eV (2.3%), and more held layers by 0.10 eV (7.1%), where the percentages are of those energies' mean size. By rev-vdW-DF2's static energies this ending would take up more Si even at the film's Si-poor limit, so a lone fragment here binds to a face that would probably be partly covered.", "method": "Plane-wave PAW DFT. rev-vdW-DF2 made the structures and vibrations, from starts that learned potentials proposed, and r²SCAN+rVV10, optB88-vdW and RPBE are single points on those structures. optB88-vdW is close kin to rev-vdW-DF2, so their agreement shows little, and RPBE has no dispersion, so it binds large fragments too weakly. A star marks what is adsorbed. Each fragment is alone in its cell on a clean face, where a film that grows is crowded and rough. Energies are electronic, with no zero-point energy unless they say so. The slab is Zr18Si36, with its lowest 30 atoms held, in a cell of 0.92 nm² by 25 Å, with a dipole correction. Its k-mesh is 2×2 shifted for structures and 3×3 for energies, which are extrapolated from a Gaussian smearing of 0.2 eV. Each energy had a search for lower electronic states. rev-vdW-DF2's also tested for a magnet, and the other methods have spin only where it found one. Free molecules and solids were relaxed in rev-vdW-DF2 too, in cells and meshes of their own, and each method has one cutoff for them and the slab. Atoms count as bonded within 1.22 times the sum of their covalent radii plus 0.1 Å, and hollows of different stacking aren't told apart. Wavenumbers are with the slab held still, so by the reduced mass the stretch of a bond to one of its atoms is too low, by up to about half where that atom is much the lighter.", "search": "The learned potential PET-MAD relaxed 112 starts, which were made by docking it at random sites. It then tried 96 changes to the lowest. Another learned potential relaxed 144 more starts. DFT relaxed 1 of the proposed structures.", "known_errors": ["Against 9 binding energies of H, O and small molecules on Ru, Rh and Ir, derived from measurements, the mean absolute error was 0.33 eV (29% of the mean size) in rev-vdW-DF2, 0.49 (43%) in r²SCAN+rVV10, 0.33 (29%) in optB88-vdW and 0.29 (25%) in RPBE. In rev-vdW-DF2, all of them were too strong. RPBE's error is mostly that of NH₃ and two alkanes, which it binds too weakly or not at all. In rev-vdW-DF2, 7 differences between them of over 0.2 eV (0.61 on average) were 25% off, and 100% had the right sign. So rev-vdW-DF2 missed our pass mark (0.2 eV and 25%, with differences under 50% off and 85% right in sign). Trends between faces are barely tested. No measured case had a halogen, a precursor or a large ligand, or was on Mo or a compound.", "In all 26 whole reactions that were checked against tabulated enthalpies (of metal halides, carbonyls and RuO₄), all four methods put the way from the gaseous precursor to the film too far uphill, by a mean 1.6 to 1.9 eV a molecule (47% to 57% of the mean size). Their spread doesn't show this error, and how it's shared among the steps is unknown.", "A random 75 early fragments were searched again, about three times as hard and from another seed. In rev-vdW-DF2 that found a state over 0.1 eV lower (3% of a mean formation energy) in 6 of them, by at most 0.8 eV. The larger ones among them had had about 50 to 65 starts on PET-MAD, where later ones have 112."], "first_starts_that_became_something_else_on_PET-MAD": {"ZrH(cyclo[CCHCHCHCH])*": 7, "ZrH2(cyclo[CCCHCHCH])*": 1}, "formation_energy_eV": {"reaction": "Zr(solid) + 5 CH4(g) → Zr(Cp)* + 7.5 H2(g)", "rev-vdW-DF2": 2.74, "r²SCAN+rVV10": 3.21, "optB88-vdW": 2.73, "RPBE": 3.96, "range": "1.23 eV, 39% of their mean size (0.48 eV without RPBE)", "signs": "agree"}, "in_rev-vdW-DF2": {"bonded": "Zr to 4 Si and 2 Zr", "bonds_to_the_slab_Å": {"Zr1–Si(s)": [2.65, 2.65, 2.86, 3.16], "Zr1–Zr(s)": [3.14, 3.14]}, "own_bonds_Å": {"Zr1–C2": 2.49, "Zr1–C4": 2.51, "C2–C4": 1.43, "Zr1–C6": 2.52, "C4–C6": 1.42, "Zr1–C8": 2.5, "C6–C8": 1.42, "Zr1–C10": 2.49, "C2–C10": 1.42, "C8–C10": 1.42}, "bader_charge_e": 0.92, "bader_charges_e": {"Zr1": 1.4, "C2": -0.16, "C4": -0.16, "C6": -0.14, "C8": -0.15, "C10": -0.15}, "work_function_eV": {"clean": 4.95, "with_it": 4.39}, "d_band_centre_of_the_bonded_atoms_when_clean_eV": 1.3, "largest_move_of_a_slab_atom_Å": 0.17, "wavenumbers_cm-1": "29 43 48 118 133 165 292 295 322 599 599 770 783 785 827 828 865 877 997 1003 1048 1051 1111 1246 1345 1351 1417 1420 3125 3128 3139 3144 3153", "structure_Å": "Zr1 0.00 0.00 0.83; C2 -1.14 -0.36 3.02; H3 -2.17 -0.70 3.02; C4 -0.70 1.00 3.03; H5 -1.35 1.88 3.04; C6 0.71 1.01 3.02; H7 1.35 1.89 3.01; C8 1.16 -0.34 3.01; H9 2.20 -0.67 3.00; C10 0.02 -1.19 3.02; H11 0.03 -2.27 3.02; Si(s) 0.41 -0.28 -1.99; Zr(s) -2.29 -0.81 -1.16; Zr(s) -0.12 2.43 -1.16; Si(s) 0.00 -2.35 -0.39; Si(s) 2.18 0.88 -0.39; Si(s) -2.54 1.70 0.03"}, "run_times": ["a search for a fragment's poses with the learned potential PET-MAD (65 atoms): 750 s on 16 vCPUs (Intel Xeon).", "relaxations with a learned potential, and not DFT (65 atoms): 20 s on one shared H100.", "rev-vdW-DF2 relaxation of a slab, 2 runs (54 to 65 atoms): 18 to 313 s each on 16 vCPUs (AMD EPYC, Intel Xeon).", "rev-vdW-DF2 single point on a slab, with a search for lower electronic states, 3 runs (54 to 65 atoms): 11 to 383 s each on 16 vCPUs (AMD EPYC, Intel Xeon).", "r²SCAN+rVV10 single point on a slab, with a search for lower electronic states, 2 runs (54 to 65 atoms): 81 to 105 s each on 16 vCPUs (AMD EPYC, Intel Xeon).", "optB88-vdW single point on a slab, with a search for lower electronic states, 2 runs (54 to 65 atoms): 50 to 52 s each on 16 vCPUs (Intel Xeon).", "RPBE single point on a slab, with a search for lower electronic states, 2 runs (54 to 65 atoms): 16 to 34 s each on 16 vCPUs (AMD EPYC).", "rev-vdW-DF2 force constants of an adsorbate by finite differences in the DFT code, 2 runs (65 atoms): 278 to 291 s each on 16 vCPUs (AMD EPYC)."]}